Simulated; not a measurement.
{"formula": "ScMg2CSb", "space_group": "P4/mmm", "property": "relaxed structure and formation energy", "method": {"name": "r²SCAN", "program": "dft", "known_error": "On compounds other than oxides and halides in our tests, it missed measured formation enthalpies by 0.06 eV per atom and volumes by 1.6% on average. Its competing phases and elements may have used one too. Put on one zero, their energies agreed within 0.13 meV per atom in nine of ten, but about one magnetic run in fifty ended in another state."}, "notes": ["A learned potential took the relaxation's first steps, and DFT finished it. No distortion of lower symmetry was looked for, except any that an order of spins or orbitals brings, so the crystal may be unstable against one.", "The values with spin–orbit coupling rest on a further run, with no atom moved. All the others leave it out.", "The hull is built from a list of measured and predicted phases of these elements, in the same method. Most of those were relaxed by a learned potential and then loosely by DFT, which in a few left the potential's cell as it was.", "In our tests the cohesive energies of 22 transition metals missed by 0.4 eV per atom on average, and a compound carries its elements' errors in proportion.", "The states at the Fermi level are averaged over about 0.1 eV.", "Our list of phases has no other structure of this formula, so none was compared."], "structure": {"cell": {"a": 4.393, "c": 4.589}, "sites": [["Sc", "1a", 0, 0, 0], ["Mg", "2e", 0, 0.5, 0.5], ["C", "1b", 0, 0, 0.5], ["Sb", "1c", 0.5, 0.5, 0]], "relaxed_in": "r²SCAN", "before_relaxation": {"source": "a calculated one from the Alexandria database", "space_group": "P4/mmm", "cell": {"a": 4.42, "c": 4.605}, "sites": [["Sc", "1a", 0, 0, 0], ["Mg", "2e", 0, 0.5, 0.5], ["C", "1b", 0, 0, 0.5], ["Sb", "1c", 0.5, 0.5, 0]]}}, "values": {"formation_energy_eV_per_atom": -0.514, "energy_above_hull_meV_per_atom": 0, "cohesive_energy_eV_per_atom": 4.04, "band_gap_eV": 0.0, "states_at_fermi_level_per_eV_per_atom": 0.1, "unenhanced_sommerfeld_coefficient_mJ_per_K2_per_mol_of_atoms": 0.23, "density_g_per_cm3": 4.26, "volume_Å3_per_atom": 17.71, "magnetic_order": "none", "formation_energy_with_spin_orbit_eV_per_atom": -0.514, "band_gap_with_spin_orbit_eV": 0.0, "states_at_fermi_level_with_spin_orbit_per_eV_per_atom": 0.1, "dimensions_of_bonding": 3, "is_polar": false, "nearest_neighbours_Å": {"Mg–C": 2.2, "Sc–C": 2.29, "Sc–Sb": 3.11}, "neighbours": {"Sc": "2 C at 2.29 Å (180° apart), 4 Sb at 3.11 Å and 8 Mg at 3.18 Å", "Mg": "2 C at 2.20 Å (180° apart), 4 Mg at 3.11 Å, 4 Sc at 3.18 Å and 4 Sb at 3.18 Å", "C": "4 Mg at 2.20 Å and 2 Sc at 2.29 Å [CMg₄Sc₂ octahedron]", "Sb": "4 Sc at 3.11 Å and 8 Mg at 3.18 Å [cuboctahedron]"}, "lowest_mixture_of_other_formulas": [{"formula": "Mg3Sb2", "space_group": "Ia-3", "share_of_atoms": 0.4, "formation_energy_eV_per_atom": -0.517, "structure_is_from": "the Materials Project"}, {"formula": "Sc3C4", "space_group": "P4/mnc", "share_of_atoms": 0.28, "formation_energy_eV_per_atom": -0.554, "structure_is_from": "the Materials Project"}, {"formula": "Sc2MgCSb", "space_group": "P4/mmm", "share_of_atoms": 0.2, "formation_energy_eV_per_atom": -0.726, "structure_is_from": "Alexandria"}, {"formula": "Mg", "share_of_atoms": 0.12}], "energy_above_that_mixture_meV_per_atom": -7}, "notes_on_the_results": {"notes": ["The formation energy is relative to hcp Sc (ferromagnetic in r²SCAN, unlike the real metal; the moments lower that metal by about 40 meV per Sc atom), hcp Mg, graphite and rhombohedral Sb.", "The Mg₃Sb₂ in the mixture lies 21 meV per atom below its usual form, which is in space group P-3m1 (COD 1539534).", "The relaxed crystal is itself among the listed phases, one from Alexandria.", "No moments survive from a start with parallel spins.", "Its electrons could fill whole bands, but these overlap the next by at least 0.91 eV."]}, "run_times": {"relaxation_and_ground_state": ["The learned potential PET-MAD, first guess at the structure, which DFT may not use (5 atoms): 18 s on 4 vCPUs (AMD EPYC).", "r²SCAN single point, 4 runs (5 atoms): from 6 s (972 k-points) to 8 s (96 k-points, spin-polarised) on 4 vCPUs (AMD EPYC), summing to 28 s.", "r²SCAN relaxation (5 atoms, 400 k-points, 5 steps): 14 s on 4 vCPUs (AMD EPYC).", "r²SCAN single point with band energies (5 atoms, 490 k-points, bands at 234 k-points): 13 s on 4 vCPUs (AMD EPYC).", "r²SCAN single point with density of states (5 atoms, 250 k-points, 2,000-point k-mesh for the density of states): 10 s on 4 vCPUs (AMD EPYC).", "r²SCAN+SOC single point with density of states (5 atoms, 250 k-points, 2,000-point k-mesh for the density of states): 11 s on 16 vCPUs (AMD EPYC).", "Together these used 8.5 vCPU-minutes."]}}